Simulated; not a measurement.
{"formula": "MnTa2S6", "space_group": "C2/m", "property": "Bader charges", "method": {"name": "r²SCAN+rVV10, with Bader's analysis of the density", "program": "our DFT code", "known_error": "In our tests on over 100 crystals, our DFT code's and VASP's mean charges of an element differed by 0.01 e in the median, and by about 0.3 e at most, in perchlorates, where our DFT code's match a calculation with all the electrons."}, "notes": ["A Bader charge is not an oxidation state: in a salt it's usually smaller, and in an alloy it also counts how the atoms share the space.", "Our own script averages the atoms' charges, and gives any maximum of the density on a bond between two like atoms of a non-metal or metalloid to those atoms.", "The values leave out spin–orbit coupling.", "The remaining notes are on the crystal's structure and ground state.", "r²SCAN+rVV10 can choose the wrong magnetic order, or give one to a crystal that really has none."], "caution": "The crystal's structure or ground state is in some doubt; see the notes after the results.", "structure": {"cell": {"a": 12.085, "b": 3.288, "c": 9.954, "beta": 117.39}, "sites": [["Mn", "2a", 0, 0, 0], ["Ta", "4i", 0.3195, 0, 0.7088], ["S", "4i", 0.0086, 0, 0.2345], ["S", "4i", 0.2123, 0, 0.124], ["S", "4i", 0.3371, 0, 0.4584]], "relaxed_in": "r²SCAN+rVV10", "starting_structure": "a calculated one from the Alexandria database"}, "values": {"mean_charges_e": {"Mn": 1.0, "Ta": 2.06, "S": -0.85}, "mean_basin_volumes_Å3": {"Mn": 12.3, "Ta": 11.9, "S": 23.3}}, "ground_state": {"method": "r²SCAN+rVV10", "program": "our DFT code", "energy_above_hull_meV_per_atom": 48, "magnetic_order": "antiferromagnetic"}, "notes_on_the_results": {"notes": ["The remaining notes are on the crystal's structure and ground state.", "Another structure of this formula, one from Alexandria in space group C2/m too but with its atoms arranged differently, lies 15 meV per atom below the crystal.", "A non-collinear magnetic order, of which none was calculated, is likely to be lower.", "The ground state's band edges weren't searched for again with spin–orbit coupling, so its gap with that may be too wide.", "Calculated moments can open a gap as narrow as this crystal's in one that is really a metal, as r²SCAN's do in TaSe₂, though a real gap may also be wider."]}, "run_times": {"this_property": ["Our DFT code, r²SCAN+rVV10 single point with Bader charges (36 atoms, 60 k-points, spin-polarised): 88 s on 16 vCPUs (AMD EPYC)."]}}